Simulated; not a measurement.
{"formula": "Eu2Mo4O15", "space_group": "P-1", "property": "relaxed structure and formation energy", "method": {"name": "r²SCAN", "program": "dft", "known_error": "On oxides and halides in our tests, it missed measured formation enthalpies by 0.07 eV per atom and volumes by 1% on average. Its competing phases and elements may have used any of our builds. Put on one zero, their energies agreed within 0.13 meV per atom in nine of ten, but about one magnetic run in fifty ended in another state."}, "notes": ["A learned potential took the relaxation's first steps, and DFT finished it. No distortion of lower symmetry was looked for, except any that an order of spins or orbitals brings, so the crystal may be unstable against one.", "The hull is built from a list of measured and predicted phases of these elements, in the same method. Most of those were relaxed by a learned potential and then loosely by DFT, which in a few left the potential's cell as it was.", "In our tests the cohesive energies of 22 transition metals missed by 0.4 eV per atom on average, and a compound carries its elements' errors in proportion.", "A label such as Eu1 counts that element's sites, in the structure's order.", "The formation energy is relative to distorted bcc Eu (antiferromagnetic in r²SCAN), bcc Mo and O₂ molecules.", "r²SCAN puts Eu's filled 4f levels too high, which narrows the gap of a compound of divalent Eu or closes it, and its volume can be 5% too small. It also binds trivalent Eu too weakly, by about 0.6 eV for each Eu atom beyond its usual error, in our test against measurement.", "Beside the open 4f shell of trivalent Ce, Eu or Yb, the gap in r²SCAN usually opens at the 4f levels, and was 4 to 8 times too narrow in our tests on five oxides.", "r²SCAN can choose the wrong magnetic order, or give one to a crystal that really has none."], "caution": "Some of these results are doubtful; see the notes after them.", "structure": {"cell": {"a": 9.366, "b": 10.968, "c": 11.5, "alpha": 104.55, "beta": 109.22, "gamma": 108.76}, "sites": [["Eu", "2i", 0.2136, 0.5561, 0.5888], ["Eu", "2i", 0.2354, 0.7236, 0.1765], ["Eu", "2i", 0.3345, 0.1596, 0.7984], ["Mo", "2i", 0.0689, 0.3699, 0.2023], ["Mo", "2i", 0.0847, 0.8113, 0.4481], ["Mo", "2i", 0.0888, 0.0331, 0.1819], ["Mo", "2i", 0.2668, 0.4836, 0.919], ["Mo", "2i", 0.4148, 0.2771, 0.5181], ["Mo", "2i", 0.4767, 0.0645, 0.1337], ["O", "1a", 0, 0, 0], ["O", "2i", 0.033, 0.4393, 0.3414], ["O", "2i", 0.0335, 0.6622, 0.4919], ["O", "2i", 0.0534, 0.4214, 0.8852], ["O", "2i", 0.0939, 0.0024, 0.8002], ["O", "2i", 0.1036, 0.2003, 0.6661], ["O", "2i", 0.1095, 0.8803, 0.1681], ["O", "2i", 0.1165, 0.7125, 0.9483], ["O", "2i", 0.149, 0.2456, 0.2255], ["O", "2i", 0.1885, 0.9664, 0.5926], ["O", "2i", 0.2215, 0.508, 0.1959], ["O", "2i", 0.2243, 0.8054, 0.3772], ["O", "2i", 0.2455, 0.1188, 0.3801], ["O", "2i", 0.2907, 0.5184, 0.7836], ["O", "2i", 0.3258, 0.1088, 0.1652], ["O", "2i", 0.3365, 0.3573, 0.9457], ["O", "2i", 0.3336, 0.7879, 0.7529], ["O", "2i", 0.341, 0.4034, 0.5483], ["O", "2i", 0.3817, 0.6457, 0.0646], ["O", "2i", 0.4151, 0.0587, 0.9605], ["O", "2i", 0.4168, 0.6644, 0.5213], ["O", "2i", 0.4551, 0.9266, 0.1979], ["O", "2i", 0.474, 0.235, 0.6601]], "relaxed_in": "r²SCAN", "before_relaxation": {"source": "a measured one from the Crystallography Open Database", "space_group": "P-1", "cell": {"a": 9.387, "b": 10.941, "c": 11.482, "alpha": 104.19, "beta": 109.57, "gamma": 109}, "sites": [["Eu", "2i", 0.2155, 0.5563, 0.5901], ["Eu", "2i", 0.2354, 0.7228, 0.1754], ["Eu", "2i", 0.3365, 0.1597, 0.7988], ["Mo", "2i", 0.0669, 0.3677, 0.2028], ["Mo", "2i", 0.0858, 0.8117, 0.4477], ["Mo", "2i", 0.0888, 0.0325, 0.1817], ["Mo", "2i", 0.2669, 0.4815, 0.9202], ["Mo", "2i", 0.4154, 0.2767, 0.5189], ["Mo", "2i", 0.4734, 0.0661, 0.133], ["O", "1a", 0, 0, 0], ["O", "2i", 0.0305, 0.4338, 0.3412], ["O", "2i", 0.0349, 0.6588, 0.488], ["O", "2i", 0.054, 0.4219, 0.8874], ["O", "2i", 0.0899, 0.0016, 0.7994], ["O", "2i", 0.1003, 0.1975, 0.6638], ["O", "2i", 0.1068, 0.8785, 0.1662], ["O", "2i", 0.1187, 0.714, 0.9489], ["O", "2i", 0.1508, 0.2457, 0.2262], ["O", "2i", 0.1897, 0.9639, 0.5954], ["O", "2i", 0.2189, 0.5092, 0.1985], ["O", "2i", 0.2238, 0.8079, 0.3771], ["O", "2i", 0.2468, 0.1176, 0.382], ["O", "2i", 0.2897, 0.5154, 0.7841], ["O", "2i", 0.3264, 0.1123, 0.1677], ["O", "2i", 0.3323, 0.3538, 0.9466], ["O", "2i", 0.3341, 0.7865, 0.755], ["O", "2i", 0.3405, 0.4016, 0.5482], ["O", "2i", 0.3852, 0.6444, 0.0663], ["O", "2i", 0.408, 0.0559, 0.9584], ["O", "2i", 0.4169, 0.6637, 0.5211], ["O", "2i", 0.4506, 0.9255, 0.1933], ["O", "2i", 0.476, 0.2346, 0.662]]}}, "values": {"formation_energy_eV_per_atom": -2.43, "energy_above_hull_meV_per_atom": 2, "cohesive_energy_eV_per_atom": 5.74, "band_gap_eV": 0.41, "gap_is_direct": true, "least_direct_gap_eV": 0.41, "density_g_per_cm3": 4.77, "volume_Å3_per_atom": 15.37, "magnetic_order": "ferromagnetic", "kind_of_order_is_decided_in_this_method": false, "net_moment_μB_per_formula_unit": 12.0, "dimensions_of_bonding": 3, "is_polar": false, "nearest_neighbours_Å": {"Mo–O": 1.72, "Eu–O": 2.3}, "neighbours": {"Eu1 and Eu3": "8 O at 2.30 to 2.69 Å", "Eu2": "8 O at 2.31 to 2.56 Å", "Mo1, Mo2, Mo4 and Mo5": "4 O at 1.75 to 1.80 Å [MoO₄ tetrahedron]", "Mo3": "6 O at 1.72 to 2.20 Å [MoO₆ octahedron, uneven bonds, angles 78 to 103°]", "Mo6": "5 O (4 at 1.74 to 1.86 and 1 at 2.21 Å)", "O1": "2 Mo at 1.87 Å (180° apart)", "O2, O3, O19, O22 and O23": "1 Mo at 1.77 to 1.83 Å and 2 Eu at 2.37 to 2.69 Å", "O4, O5, O6, O7, O8, O10, O11, O12, O14, O16, O17, O18 and O21": "1 Mo at 1.72 to 1.76 Å and 1 Eu at 2.30 to 2.45 Å", "O9, O13 and O15": "2 Mo (1 at 1.75 to 1.80 and 1 at 2.02 to 2.20 Å) (144 to 146° apart)", "O20": "2 Mo at 1.86 and 2.21 Å and 1 Eu at 2.43 Å"}, "shortest_distances_of_other_pairs_Å": {"Mo–Mo": 3.28, "Eu–Eu": 3.45, "Eu–Mo": 3.55}, "lowest_mixture_of_other_formulas": [{"formula": "Eu2Mo3O12", "space_group": "C2/c", "share_of_atoms": 0.809, "formation_energy_eV_per_atom": -2.518, "structure_is_from": "the Materials Project"}, {"formula": "MoO3", "space_group": "P2_1/c", "share_of_atoms": 0.191, "formation_energy_eV_per_atom": -2.069, "structure_is_from": "the Materials Project"}], "energy_above_that_mixture_meV_per_atom": 2}, "measured": ["Measured at 296 K: a = 9.387 Å, b = 10.941 Å, c = 11.482 Å, α = 104.19°, β = 109.57° and γ = 109.00° (Naruke and Yamase, Inorganic Chemistry, 2002; COD 4318937). The relaxed volume is 0.5% larger. In the measured cell, the relaxed fractional coordinates put every atom within 0.06 Å of its measured place.", "Measured: volume 15.30 Å³/atom (296 K, diffraction)."], "notes_on_the_results": {"notes": ["The lowest orders that were compared lie within 1 meV per magnetic atom of each other, so in this method the crystal would order only below about 10 K, if at all, unless other pairs of spins couple more strongly.", "Through their 8 O, Eu1 and Eu2 each share a face with 1 Eu, and corners with 8 Mo. Through its 8 O, Eu3 shares a face with 1 Eu, an edge with 1 Mo, and corners with 7 Mo. Through its 4 to 6 O, each Mo shares edges with 0 to 1 Eu and 0 to 1 Mo, and corners with 2 to 5 Eu and 0 to 4 Mo (Mo–O–Mo 144 to 180°).", "The MoO₃ in the mixture lies 28 meV per atom below a measured form, which is in space group Pnma (COD 9014987).", "No other structure of this formula was found to lie lower.", "Its Eu has a moment of about 6 μB, which marks it as trivalent, or nearly so. The real trivalent ion has no moment in its ground state, since its orbital moment, which is left out here, cancels its spin. r²SCAN also puts its one empty majority-spin 4f level at or just above the Fermi level, which closes any real gap or makes it far too narrow.", "The magnetic order is undecided, since the lowest states are too close to rank with confidence.", "The band gap is direct, at the zone-boundary point k = (−0.5, 0.5, 0.5). Both edges of the gap belong to the majority spin. The conduction bands are as low at the zone-boundary point k = (0.5, 0, −0.5), to within 0.01 eV. Here k is in the reciprocal axes of the conventional cell."]}, "run_times": {"relaxation_and_ground_state": ["The learned potential PET-OMat, first guess at the structure, which DFT may not use (63 atoms): 17 s on 4 vCPUs (AMD EPYC).", "r²SCAN single point, 53 runs (spin-polarised): from 32 s (63 atoms, 3×3×3 k-mesh, light settings) to 5.6 min (63 atoms, 48 k-points) on 16 vCPUs, summing to 2.0 h.", "r²SCAN relaxation (63 atoms, 3×3×3 k-mesh, spin-polarised, 8 steps): 1.9 min on 16 vCPUs (AMD EPYC).", "r²SCAN single point with band energies, 2 runs (63 atoms, 48 k-points, spin-polarised): 5.1 min (bands at 56 k-points) and 8.7 min (bands at 126 k-points) on 16 vCPUs (Intel Xeon).", "Together these used 37 vCPU-hours."]}}